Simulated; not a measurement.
{"fragment": "Ru(acac)2", "formula": "RuC10H14O4", "abbreviations": {"acac": "acetylacetonate, C5H7O2"}, "face": "RuAl(110)", "about": "Part of a network of reactions for the thermal atomic layer deposition of RuAl on itself. The slab was cut from the crystal at rev-vdW-DF2's lattice (a = 2.993 Å), and is 6.3 Å thick, with its lowest 50% of atoms held and Al and Ru outermost. In rev-vdW-DF2 its surface energy is 42% above that of the lowest face that was tried, (100), at chemical potentials midway between those of the film's equilibria with its two neighbouring solids. In rev-vdW-DF2's tests of this slab with Cl, CO and an adatom, a finer k-mesh than the energies' moved an energy of adsorption by up to 0.007 eV (0.4%), a wider cell (where the site was the same) by 0.01 eV (0.6%), and more held layers by 0.05 eV (2.7%), where the percentages are of those energies' mean size. The clean slab has no moment in rev-vdW-DF2, but r²SCAN+rVV10 has a magnetic state that is 1 meV an atom lower, which isn't used.", "method": "Plane-wave PAW DFT. rev-vdW-DF2 made the structures and vibrations, from starts that learned potentials proposed, and r²SCAN+rVV10, optB88-vdW and RPBE are single points on those structures. optB88-vdW is close kin to rev-vdW-DF2, so their agreement shows little, and RPBE has no dispersion, so it binds large fragments too weakly. A star marks what is adsorbed. Each fragment is alone in its cell on a clean face, where a film that grows is crowded and rough. Energies are electronic, with no zero-point energy unless they say so. The slab is Al56Ru56, with its lowest 56 atoms held, in a cell of 1.77 nm² by 25 Å, with a dipole correction. Its k-mesh is 2×2 shifted for structures and 3×3 shifted for energies, which are extrapolated from a Gaussian smearing of 0.2 eV. Each energy had a search for lower electronic states. rev-vdW-DF2's also tested for a magnet, and the other methods have spin only where it found one. Free molecules and solids were relaxed in rev-vdW-DF2 too, in cells and meshes of their own, and each method has one cutoff for them and the slab. Atoms count as bonded within 1.22 times the sum of their covalent radii plus 0.1 Å, and hollows of different stacking aren't told apart. Wavenumbers are with the slab held still, so by the reduced mass the stretch of a bond to one of its atoms is too low, by up to about half where that atom is much the lighter.", "search": "The learned potential PET-MAD relaxed 112 starts, which were made by docking it at random sites. It then tried 96 changes to the lowest. Another learned potential relaxed 144 more starts. DFT relaxed 5 of the proposed structures. Its state came from none of those searches' starts, but from a second search or a saddle's descent.", "known_errors": ["Against 9 binding energies of H, O and small molecules on Ru, Rh and Ir, derived from measurements, the mean absolute error was 0.33 eV (29% of the mean size) in rev-vdW-DF2, 0.49 (43%) in r²SCAN+rVV10, 0.33 (29%) in optB88-vdW and 0.29 (25%) in RPBE. In rev-vdW-DF2, all of them were too strong. RPBE's error is mostly that of NH₃ and two alkanes, which it binds too weakly or not at all. In rev-vdW-DF2, 7 differences between them of over 0.2 eV (0.61 on average) were 25% off, and 100% had the right sign. So rev-vdW-DF2 missed our pass mark (0.2 eV and 25%, with differences under 50% off and 85% right in sign). Trends between faces are barely tested. No measured case had a halogen, a precursor or a large ligand, or was on Mo or a compound.", "In all 26 whole reactions that were checked against tabulated enthalpies (of metal halides, carbonyls and RuO₄), all four methods put the way from the gaseous precursor to the film too far uphill, by a mean 1.6 to 1.9 eV a molecule (47% to 57% of the mean size). Their spread doesn't show this error, and how it's shared among the steps is unknown.", "A random 75 early fragments were searched again, about three times as hard and from another seed. In rev-vdW-DF2 that found a state over 0.1 eV lower (3% of a mean formation energy) in 6 of them, by at most 0.8 eV. The larger ones among them had had about 50 to 65 starts on PET-MAD, where later ones have 112."], "first_starts_that_became_something_else_on_PET-MAD": {"Ru(CH3C(O)CC(CH3)O)(acac)* + H*": 3, "Ru(CH3C(O)CHC(CH2)O)(acac)* + H*": 2, "RuH(CH3C(O)CC(CH3)O)2* + H*": 1, "RuH(CH3C(O)CC(CH3)O)(acac)*": 1}, "formation_energy_eV": {"reaction": "Ru(solid) + 10 CH4(g) + 4 H2O(g) → Ru(acac)2* + 17 H2(g)", "rev-vdW-DF2": 8.51, "r²SCAN+rVV10": 9.41, "optB88-vdW": 8.24, "RPBE": 13.63, "range": "5.39 eV, 54% of their mean size (1.17 eV without RPBE)", "signs": "agree"}, "in_rev-vdW-DF2": {"bonded": "Ru to 2 Al and 2 Ru; C to 1 Ru (×5); O to 1 Ru (×2); O to 1 Al; O to 1 Al and 1 Ru", "bonds_to_the_slab_Å": {"Ru1–Al(s)": [2.39, 2.64], "Ru1–Ru(s)": [2.8, 2.85], "C6–Ru(s)": [2.33], "O7–Ru(s)": [2.11], "C8–Ru(s)": [2.19], "C10–Ru(s)": [2.35], "O15–Al(s)": [1.9], "O21–Al(s)": [1.9], "O21–Ru(s)": [2.14], "C22–Ru(s)": [2.2], "C24–Ru(s)": [2.27], "O29–Ru(s)": [2.09]}, "own_bonds_Å": {"C2–C6": 1.52, "Ru1–O7": 2.03, "C6–O7": 1.35, "C6–C8": 1.47, "C8–C10": 1.43, "C10–C11": 1.51, "Ru1–O15": 2.27, "C10–O15": 1.39, "Ru1–C20": 2.12, "C16–C20": 1.53, "C20–O21": 1.47, "C20–C22": 1.51, "C22–C24": 1.42, "C24–C25": 1.51, "Ru1–O29": 2.01, "C24–O29": 1.41}, "bader_charge_e": -2.76, "bader_charges_e": {"Ru1": 0.23, "C2": 0.01, "C6": 0.48, "O7": -1.03, "C8": -0.12, "C10": 0.41, "C11": 0.03, "O15": -1.24, "C16": 0.01, "C20": 0.24, "O21": -1.23, "C22": -0.13, "C24": 0.33, "C25": 0.03, "O29": -0.97}, "work_function_eV": {"clean": 4.91, "with_it": 4.22}, "d_band_centre_of_the_bonded_atoms_when_clean_eV": -0.83, "largest_move_of_a_slab_atom_Å": 0.24, "poses_and_their_eV_above_it_on_the_structures_mesh": [["Ru to 2 Al and 2 Ru; C to 1 Ru (×5); O to 1 Ru (×2); O to 1 Al; O to 1 Al and 1 Ru", 0.0], ["Ru to 2 Al and 2 Ru; C to 1 Ru (×4); O to 1 Ru (×2); O to 1 Al", 0.14], ["Ru to 2 Al and 2 Ru; O to 1 Ru (×2); C to 1 Ru (×4); O to 1 Al (×2)", 0.26], ["Ru to 2 Al and 2 Ru; C to 1 Ru (×6); O to 1 Al (×2); O to 1 Ru (×2)", 0.28]], "structure_Å": "Ru1 0.00 0.00 1.90; C2 1.50 -3.95 2.92; H3 1.33 -5.00 2.63; H4 1.32 -3.86 4.00; H5 2.55 -3.70 2.71; C6 0.55 -3.01 2.21; O7 1.00 -1.73 2.26; C8 -0.86 -3.40 2.24; H9 -1.02 -4.35 2.77; C10 -2.01 -2.57 2.12; C11 -3.21 -2.89 2.99; H12 -3.04 -2.44 3.99; H13 -3.37 -3.97 3.09; H14 -4.13 -2.43 2.59; O15 -1.91 -1.22 1.85; C16 2.06 0.77 3.71; H17 2.83 1.45 4.12; H18 1.18 0.82 4.37; H19 2.46 -0.25 3.72; C20 1.72 1.19 2.28; O21 2.97 1.09 1.52; C22 1.30 2.64 2.19; H23 1.93 3.35 2.73; C24 -0.10 2.91 2.16; C25 -0.74 3.99 2.98; H26 -0.12 4.90 3.00; H27 -0.86 3.62 4.02; H28 -1.75 4.26 2.61; O29 -0.93 1.77 2.07; Al(s) 1.05 0.66 -0.14; Al(s) -1.48 -1.08 0.00; Ru(s) -1.45 1.53 0.06; Ru(s) 1.05 -2.00 0.17; Ru(s) -1.47 -3.75 0.16; Al(s) 3.33 2.39 0.19; Ru(s) 3.53 -0.25 -0.04; Ru(s) 0.87 3.31 0.14"}, "run_times": ["a search for a fragment's poses with the learned potential PET-MAD (141 atoms): 1,500 s on 16 vCPUs (Intel Xeon).", "relaxations with a learned potential, and not DFT (141 atoms): 39 s on one shared H100.", "rev-vdW-DF2 relaxation of a slab, 6 runs (112 to 141 atoms): 59 to 1,073 s each on 16 vCPUs (AMD EPYC, AMD EPYC 9755, Intel Xeon).", "rev-vdW-DF2 single point on a slab, with a search for lower electronic states, 3 runs (112 to 141 atoms): 43 to 1,091 s each on 16 vCPUs (AMD EPYC, AMD EPYC 9755, Intel Xeon).", "r²SCAN+rVV10 single point on a slab, with a search for lower electronic states, 2 runs (112 to 141 atoms): 177 to 788 s each on 16 vCPUs (AMD EPYC, AMD EPYC 9755).", "optB88-vdW single point on a slab, with a search for lower electronic states, 2 runs (112 to 141 atoms): 259 to 302 s each on 16 vCPUs (AMD EPYC 9755, Intel Xeon).", "RPBE single point on a slab, with a search for lower electronic states, 2 runs (112 to 141 atoms): 69 to 189 s each on 16 vCPUs (AMD EPYC, AMD EPYC 9755).", "rev-vdW-DF2 force constants of an adsorbate by finite differences in the DFT code, 5 runs (141 atoms): 1,952 to 2,791 s each on 16 vCPUs (AMD EPYC 9755, Intel Xeon Platinum 8488C)."]}